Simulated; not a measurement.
{"formula": "Ca3Rh", "space_group": "Cmcm", "property": "Bader charges", "method": {"name": "r²SCAN+rVV10, with Bader's analysis of the density", "program": "our DFT code", "known_error": "In our tests on over 100 crystals, our DFT code's and VASP's mean charges of an element differed by 0.01 e in the median, and by about 0.3 e at most, in perchlorates, where our DFT code's match a calculation with all the electrons."}, "notes": ["Sites are numbered by element in the order of the structure's list, and are given only where an element's atoms differ by 0.05 e or more.", "A Bader charge is not an oxidation state: in a salt it's usually smaller, and in an alloy it also counts how the atoms share the space.", "Our own script averages the atoms' charges, and gives any maximum of the density on a bond between two like atoms of a non-metal or metalloid to those atoms.", "Electrons between the atoms, as in an electride, count as an atom's unless the density has a maximum there."], "caution": "The crystal's structure or ground state is in some doubt; see the notes after the results.", "values": {"mean_charges_e": {"Ca": 1.04, "Rh": -3.11}, "charges_of_unlike_sites_e": {"Ca1": 1.08, "Ca2": 1.02}, "mean_basin_volumes_Å3": {"Ca": 20.9, "Rh": 55.5}}, "structure": {"cell": {"a": 4.034, "b": 12.504, "c": 9.378}, "sites": [["Ca", "4c", 0, 0.083, 0.25], ["Ca", "8f", 0, 0.3496, 0.069], ["Rh", "4c", 0, 0.7452, 0.25]], "relaxed_in": "r²SCAN+rVV10", "starting_structure": "a calculated one from the Alexandria database"}, "ground_state": {"method": "r²SCAN+rVV10", "program": "our DFT code", "energy_above_hull_meV_per_atom": 12, "magnetic_order": "none"}, "notes_on_the_results": {"notes": ["The remaining notes are on the crystal's structure and ground state.", "The crystal lies 12 meV per atom above another structure of this formula, one built by analogy with a form of Eu₃Rh, in space group Pnma."]}, "run_times": {"this_property": ["Our DFT code, r²SCAN+rVV10 single point with Bader charges (8 atoms, 384 k-points): 13 s on 16 vCPUs (AMD EPYC)."]}}